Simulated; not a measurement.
{"formula": "Sr2BN2F", "space_group": "Pnma", "property": "point defect", "of": {"defect": "N on F's site"}, "method": {"name": "r²SCAN supercell at one k-point, searched from several starting structures in PBEsol, relaxed in VASP, given its energies by single points in our DFT code, corrected for its size, and set against HSE06's band edges", "program": "VASP 6.6.1 for the supercells' structures, with our DFT code for their energies, our DFT code for the band edges and the permittivity, and pydefect 0.10.1 for the correction", "known_error": "This sort of defect wasn't checked systematically, but donors' levels deeper than 0.1 eV were 0.4 eV from measured ones on average, and anion vacancies' 0.6 eV, and localised holes were up to 0.8 eV too deep; formation energies were 0.5 eV off for Schottky and Frenkel pairs, nearly all in halides, and a like calculation of neutral oxygen vacancies was 0.8 eV off. All those tests but the oxygen vacancies' had VASP's energies for the supercells, and not our DFT code's. The cells weren't relaxed again in our DFT code, which would usually change the energies only slightly. A capture's relaxation and emission peak are more sensitive to that."}, "notes": ["Charges from +4 to −2 were calculated, in a supercell of 72 atoms whose images lie 9.9 Å apart. There, at one mean-value k-point, away from Γ, VASP relaxed 28 defect structures with PBEsol, and then, with r²SCAN, the best at each charge that the defect held. A relaxation stops, often at its first step in the second functional, once it is predicted to gain under 4 meV more in the first or 8 meV in the second, and that gain is counted. One that runs out of steps may have up to 50 meV left. The size correction (after Kumagai and Oba) uses a static permittivity of 9.4 to 10.4 by axis.", "The remaining notes are on the crystal's structure and ground state.", "The gap in r²SCAN is typically 20 to 30% too narrow, by our tests."], "caution": "Some of these results are doubtful; see the notes after them.", "structure": {"cell": {"a": 9.865, "b": 3.908, "c": 10.197}, "sites": [["Sr", "4c", 0.0262, 0.25, 0.1616], ["Sr", "4c", 0.1767, 0.25, 0.5201], ["B", "4c", 0.2289, 0.25, 0.8276], ["N", "4c", 0.1472, 0.25, 0.9337], ["N", "4c", 0.3173, 0.25, 0.7293], ["F", "4c", 0.4538, 0.25, 0.1005]], "relaxed_in": "r²SCAN", "starting_structure": "a measured one from the Crystallography Open Database"}, "values": {"host_band_gap_eV": 3.74, "stable_charges": [3, 1, 0, -1, -2], "further_charges_may_be_stable": true, "transition_levels": [{"charges": "+3/+1", "above_valence_band_eV": 0.07, "below_conduction_band_eV": 3.67}, {"charges": "+1/0", "above_valence_band_eV": 1.31, "below_conduction_band_eV": 2.43}, {"charges": "0/-1", "above_valence_band_eV": null, "below_conduction_band_eV": null}, {"charges": "-1/-2", "above_valence_band_eV": 2.56, "below_conduction_band_eV": 1.18, "kind": "hole localised at the defect"}], "formation_energy_with_fermi_level_at_valence_band_top_eV": {"+4": null, "+3": 1.17, "+2": null, "+1": 1.31, "0": null, "-1": 4.6, "-2": 7.16}, "formation_energy_with_fermi_level_in_mid_gap_eV": 2.62, "growth_for_these_energies": {"favours_the_defect": "most", "chemical_potentials_from_elements_at_0_K_eV": {"N": -1.03, "F": -6.15}, "in_equilibrium_with": ["N₂ gas at 1000 K and 1 bar", "solid Sr₃B₂N₄ from OQMD", "solid Sr₃BN₃ (structure by analogy)"]}, "opposite_growth": {"chemical_potentials_from_elements_at_0_K_eV": {"N": -2.64, "F": -6.36}, "in_equilibrium_with": ["elemental Sr", "solid SrF₂ from the Materials Project", "solid SrB₆ from the Materials Project"], "adds_to_formation_energy_eV": 1.41}, "unpaired_electrons": {"+3": 1, "+1": 1, "0": null, "-1": 1, "-2": 0}, "capture_of_a_carrier": {"charge_before": 1, "captures": "electron", "zero_phonon_line_eV": 2.43, "relaxation_energy_eV": null, "mean_phonon_energy_meV": null, "huang_rhys_factor": null, "classical_barrier_to_nonradiative_capture_eV": null, "emission_peak_if_radiative_eV": null, "emission_width_at_300_K_eV": null}}, "ground_state": {"method": "r²SCAN", "program": "our DFT code", "energy_above_hull_meV_per_atom": 0, "magnetic_order": "none"}, "notes_on_the_results": {"notes": ["Aligned by the mean electrostatic potential, HSE06's valence-band top lies 0.49 eV below r²SCAN's, and its conduction-band bottom 0.20 eV above r²SCAN's, whose gap is 3.05 eV with the supercell's settings. Unless it is said below, a deep level stays put while those edges move, so its depth changes by that edge's shift.", "The formation energies and levels are from single points in our DFT code with r²SCAN, at the same k-point, on the structures that VASP relaxed: the perfect cell's and the defect's at charges of +4, +3, +2, +1, 0, −1 and −2, and also as the trapped hole distorts it. The elements' energies are our DFT code's too, as the chemical potentials are. The structures, the spins, the orbitals that decide which states count and the relaxation that follows a capture are VASP's. So are r²SCAN's own gap and band edges above, and the energy by which the perfect crystal traps a carrier, which therefore compares only roughly with the energies here.", "The level (+3/+1) takes more than one electron at once, but a charge between may be stable, so a negative U isn't shown. The level (0/−1) isn't settled, since if the localised hole comes out too deep, it comes out too near the valence band. At the level (−1/−2) the hole is localised on a pair of N that were 2.55 Å apart. Its energy is taken from the orbital that it empties, in the distorted cell with that orbital filled, since r²SCAN would spread it out, and moves with the valence-band top from r²SCAN to HSE06.", "At a charge of −2, it has 1 B at 1.52 Å and 3 Sr at 2.42 to 2.52 Å, where F had 4 Sr at 2.48 to 2.53 Å and 2 F at 2.97 Å (of which 1 Sr is now 3.95 Å away and 2 F are now 3.83 to 4.04 Å away), and lies 1.5 Å off the site. At a charge of 0, it has 1 B at 1.47 Å, 1 N at 1.68 Å and 2 Sr at 2.51 to 2.65 Å, where F had 4 Sr at 2.48 to 2.53 Å and 2 F at 2.97 Å (of which 2 Sr are now 3.31 to 4.63 Å away and 2 F are now 4.16 to 4.63 Å away), and lies 2.1 Å off the site. At a charge of +1, with one unpaired electron and 88% of the atoms' spin on two N, it has 1 N at 1.46 Å, 1 B at 1.49 Å and 2 Sr at 2.52 to 2.71 Å, where F had 4 Sr at 2.48 to 2.53 Å and 2 F at 2.97 Å (of which 2 Sr are now 3.44 to 4.43 Å away and 2 F are now 3.95 to 4.57 Å away), and lies 1.9 Å off the site. At a charge of +3, with one unpaired electron and 62% of the atoms' spin on one N, it has 2 N at 1.41 Å, where F had 4 Sr at 2.48 to 2.53 Å and 2 F at 2.97 Å (of which 4 Sr are now 2.73 to 4.21 Å away and 2 F are now 4.04 Å away), and lies 1.6 Å off the site, and 2 N atoms have moved 1.0 Å towards the defect's site. At a charge of −1 the defect has the localised hole. It is shared by two N, which close from 2.55 to 2.39 Å and hold 38% of its orbital each.", "At a charge of +1 the defect can capture an electron from the conduction-band bottom, which frees 2.43 eV. The energy that the atoms then give to phonons is too sensitive to the small forces that were left on the initial structure, so it isn't given, and nor is what follows from it. Any error in HSE06's gap passes into these energies.", "That near the valence-band top, and at so high a charge, (+3/+1) may not lie in the gap at all, given the error of the correction for the cell's size.", "By this method a hole also traps itself in the perfect crystal, by 0.23 eV, so no more than the rest of its depth binds it to the defect.", "F₂ and N₂ are taken as no richer than at 1000 K and 1 bar, and all else is at 0 K. With the Fermi level near enough to the conduction-band bottom its energy is below zero, so it would form until it had pushed the Fermi level back.", "At a charge of +4, where it isn't stable, the last carriers may be the band's own, which only so small a cell holds near the defect. The size correction reaches 3.0 eV, so the energy at a charge of +4 and +3 is less sure. The level (+3/+1) lies inside r²SCAN's own valence band, and would leave the gap if it moved with that edge to HSE06's. By this method, the last hole at a charge of +3 is bound hardly more deeply, if at all, than one that traps itself in the perfect crystal, which gains 0.23 eV with its self-interaction avoided. So it may belong or pass to the host, and that charge may not be stable. The charge −1 came out stable by no more than this method's error, so it may not be stable at all. At a charge of 0 it has moved so far that it is really an interstitial beside a vacancy. Only the nearest neighbours are listed, so longer bonds may be left out. HSE06 often makes so wide a gap too narrow, by a few tenths of an eV or, in the widest, by over 2 eV, so levels may lie further from one edge or both than is given, and one just inside the true gap may be missed. The edges' error also passes into the formation energies of charged states, and of those with a shallow or localised carrier.", "With two or more holes, this defect may have a lower structure than the search found, since the atoms around it can then bond or move in more ways than were tried. So the values that this is likeliest to change aren't given, and the others are for the structures that were found."]}, "run_times": {"this_property": ["Our DFT code, r²SCAN single point, 10 runs: from 14 s (24 atoms, 24 k-points) to 2.0 min (72 atoms, 1 k-point, spin-polarised, charged cell) on 4 vCPUs, summing to 11 min.", "Our DFT code, HSE06 single point (24 atoms, 12 k-points): 58 s on 16 vCPUs (AMD EPYC).", "Our DFT code, r²SCAN single point with band energies, 2 runs (24 atoms, 48 k-points): 24 s (bands at 4 k-points) and 44 s (bands at 13 k-points) on 4 vCPUs.", "Our DFT code, r²SCAN DFPT Γ-point phonons, permittivity and Born charges with their ground state (24 atoms, 24 k-points, further k-points of its own for the field's response): 51 s on 16 vCPUs (AMD EPYC).", "pydefect, finite-size charge corrections, 35 runs: 2 to 6 s each on 4 vCPUs, summing to 95 s.", "Its runs, timed or not, include those on the perfect crystal, and any on an element, but not those behind its hull of competing phases."]}}